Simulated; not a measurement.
{"title": "F₂ breaking the Si–N back bond (to *NH) of (*N)₂(*NH)SiF, on β-Si₃N₄(0001) with 6.0 NH₂ and 6.0 NH per nm²", "sort": "cleavage of a back bond", "process": "chemical etching, by neutral molecules or atoms in a vacuum, with no ions, light or solvent", "equation": "(*N)₂(*NH)SiF + F₂(g) → (*N)₂SiF₂ + *NHF", "notation": "A star marks an atom that is bound to the rest of the solid, a dot a dangling bond, and (g) one molecule or atom in the gas.", "surface": "β-Si₃N₄(0001) with 6.0 NH₂ and 6.0 NH per nm². On the reacting Si atom, F took the place of NH₂.", "molecules": ["F₂, fluorine"], "series": [{"series": "A molecule breaks one of a surface atom's bonds (the proton's relay: none; the surface: β-Si₃N₄(0001) with 6.0 NH₂ and 6.0 NH per nm²; the site: 1; the bond: to *NH (a back bond); the atom's end groups: F; the atom's bonds to the solid: 3)", "what_changes": "the etchant", "here": "F₂"}, {"series": "A molecule breaks one of a surface atom's bonds (the etchant: F₂; the proton's relay: none; the atom's end groups: F; the atom's bonds to the solid: 3; the kind of bond: one to the solid)", "what_changes": "the surface and its site, and where an atom has unlike bonds the one that breaks", "here": "β-Si₃N₄(0001) with 6.0 NH₂ and 6.0 NH per nm²; site 1; (*N)₂(*NH)SiF; bond to *NH (a back bond)"}, {"series": "A molecule breaks one of a surface atom's bonds (the etchant: F₂; the proton's relay: none; the surface: β-Si₃N₄(0001) with 6.0 NH₂ and 6.0 NH per nm²; the site: 1; the atom's end groups at first: F; the kind of bond: one to the solid; the earlier steps' gas: HF)", "what_changes": "the number of earlier steps on that atom", "here": "0, (*N)₂(*NH)SiF, bond to *NH (a back bond)"}, {"series": "A molecule breaks one of a surface atom's bonds (the etchant: X₂; the proton's relay: none; the surface: β-Si₃N₄(0001) with 6.0 NH₂ and 6.0 NH per nm²; the site: 1; the bond: to *NH (a back bond); the atom's end groups: X; the atom's bonds to the solid: 3)", "what_changes": "the halogen X", "here": "F"}], "method": {"slab": "The slab was cut from the bulk crystal, with five atomic planes. Its lowest layers are held at the bulk's places, and their cut bonds are capped with H. Its top was annealed with the learned potential PET-MAD-S 1.6, and r²SCAN+rVV10 then chose among several forms. For this record DFT relaxed all but the 60 held atoms of the slab's 157 (Si₄₅N₆₈H₄₃F), in a periodic cell of 13.16 by 13.16 Å at 120° (1.50 nm²) that is 22.5 Å high. The cell's sides and the held atoms' places were set beforehand, with our DFT code, another plane-wave PAW code.", "dft": "Plane-wave PAW DFT in VASP 6.6.1, with a cutoff of 500 eV, the Γ point alone, Gaussian smearing of 0.01 eV and a dipole correction. Each gas is one molecule in a box, at the same cutoff. The PAW datasets are VASP's F_GW_new, H_GW, N_GW_new and Si, whose projectors are applied in real space on slabs. Structures were converged on r²SCAN+rVV10's own forces, to 0.03 eV/Å unless a doubt says otherwise, by our optimiser, in which a learned potential only chooses the next point. Each energy is then a single point from a fresh start, with its total moment held at a whole number. Where a closed shell on a slab had orbitals that polarise easily, or a narrow gap, a start with opposed moments was tried too, and a triplet if that won, if the gap was narrow or, in r²SCAN+rVV10, if one atom had filled and empty levels close together. A molecule with a small gap was tried at other total moments. Other methods began from r²SCAN+rVV10's moments, and on a slab kept an open shell's total. The lowest state is given, and that search can miss a lower one. The values in HSE06-D3(BJ), rev-vdW-DF2 and RPBE are such single points on r²SCAN+rVV10's structures, and not those methods' own minima or saddles. RPBE has no dispersion term, so can put a state that dispersion binds, as it does a large adsorbed molecule, far too high. Short launches in RPBE start each run, seed its spins, and print the charges of r²SCAN+rVV10's orbitals, which they then hold still. Their energies and forces, of which VASP can warn, aren't used. HSE06's exact exchange is on VASP's coarser grid (PRECFOCK = Fast), which by an estimate puts about 1% of such cases off by 0.02 to 0.05 eV, or over 10% of a small value.", "search": "Paths were searched with the potential PET-MAD (PET-MAD-S 1.6, learned from r²SCAN without spin), with D3(BJ) added. From 1 choice of reacting atoms it relaxed 128 poses with the bonds half made, tried to climb from 3 of them to saddles, and drove the bonds from 42 other starts, and found 0 paths. A path, or another reaction altogether, may exist. Beside those counts, a second search from 23 new starts, with another learned potential, offered DFT no further path. Paths that begin after some other reaction were refused. That was so for 13 of the first search's tries, so another reaction may come first. Products with no other broken bond were also sought from every side of the bond. A further try sought open lines along which to lead the etchant to the bond, but none looked promising in PET-MAD, so DFT followed none.", "zero_point_terms": "They are harmonic, from the vibrations of 9 atoms at and around the reacting bonds, with all the others held. DFT's are from central differences of 0.03 Å, which soften the turning of an X–H, so that a free H₂'s or HF's reads up to about 200i cm⁻¹. "}, "known_errors": ["Where 17 saddles from the same search were set against experiments, mostly for small molecules on silicon and metals, r²SCAN+rVV10's energy from the gas was off by 0.38 eV on average (70% of their mean size), and too low in 16. Against seven measured activation energies of eliminations from silanes, halodisilanes and germanes in the gas, r²SCAN+rVV10 with zero-point terms was off by 0.18 eV on average (8%), and missed our mark on the changes between like reactions (0.28 eV off, or about 100% of their mean size). On those molecules ωB97M-V (7%) and CCSD(T) (5%) met our marks. The highest step of one atom's removal didn't predict the measured activation energies of eight whole etches of Si and SiO₂, and missed our mark. Three of those, all by halogens or their atoms, had a stage for which no path to a stable product was found, and the other five were off by 0.8 eV on average (about 80%). These checks, and any counts of repeated searches, are from calculations in our DFT code, another code. The quickest 26 of 28 steps that were searched afresh in both codes had the same sort of outcome, though in one a search found only a part of the path. Their r²SCAN+rVV10 barriers and other energies differed by a mean 0.018 eV (under 2%), and by at most 0.05 eV but for two reaction energies (0.13 and 0.28 eV), whose searches probably found different products. The other 2 weren't compared.", "In a random 44 steps with a whole barrier, a harder search from another seed moved that by a mean 0.04 eV (3%), and lowered no highest saddle by over 0.05 eV, but in two it found only a barrier 0.3 or 0.5 eV (5 or 48%) higher. Of eight with a partial or stray path, it lowered one by 1.05 eV (75% of those barriers' mean). Of 11 with no barrier, it gave a saddle in one. ", "Energies are electronic ones, extrapolated to no smearing, with no zero-point, thermal or entropy terms and no spin–orbit coupling. They hold for this slab and coverage, and the slab's size wasn't varied for this case."], "doubts": ["In this step both of the molecule's halves form new bonds. A step in which one atom is taken and the rest escapes as a radical wasn't searched, and may be easier.", "The crystal's own narrow channels run straight through the slab, to its held back."], "reacting_bonds": {"mechanism_searched": "The reacting Si atom gains F, and the N atom from which it parts gains F.", "where_the_product's_search_began": "directly", "bonds_to_form": ["Si85–F158", "N99–F159"], "bonds_to_break": ["F158–F159", "Si85–N99"]}, "outcome": "No path for this step was found, so the barrier is unknown. The search ended thus: “The search with the potential found no path.” The product is the lowest that a separate search with the potential found, relaxed by DFT.", "values": [{"quantity": "barrier", "definition": "No path was found.", "eV": null}, {"quantity": "reaction energy", "definition": "The energy of the surface after the step less that of the reactants apart. It's negative where the step releases energy.", "eV": {"r²SCAN+rVV10": -0.9, "HSE06-D3(BJ)": -0.49, "rev-vdW-DF2": -0.79, "RPBE": 0.03}, "agreement": "The slab's 3 methods with dispersion agree on the sign, and span 0.41 eV, or 46% of r²SCAN+rVV10's value.", "zero_point_term_to_add_eV": {"r²SCAN+rVV10": 0.04}}], "states": {"about": "All of these are r²SCAN+rVV10's, unless a key names another method. An atom's number is its place in the cell, and a bonded neighbour is any atom within about 1.3 times the sum of the covalent radii, which at a saddle can be a mere contact. Energies count from the surface before the step, with any arriving gas far away. Stiff vibrations are the harmonic ones above 1300 cm⁻¹, of the atoms around the reacting bonds alone. A slab's gap and edges are those of the whole thin slab at its k-points, surface states and underside included, so they aren't the material's own. Where a molecule has no bound empty level, its LUMO is a state of its box. The dipole is the whole cell's, and is positive where its positive end is on top. Bader's charges are from VASP's smooth valence density, in basins that critic2 found, and in tests lay up to 0.23 e from those of our DFT code (about 6% of Si's, and 10% of H's). ", "in_order": [{"state": "the surface before the step", "is": "a minimum", "lengths_Å": {"Si85–N99": 1.7}, "stiff_vibrations_per_cm": [3375], "bonded_neighbours_Å": {"Si85": "F157 1.61, N99 1.70, N94 1.71, N79 1.72", "N99": "H132 1.02, Si85 1.70, Si72 1.72"}, "bader_charges_e": {"Si85": 3.15, "N99": -2.02}, "gap_eV": {"r²SCAN+rVV10": 3.87, "HSE06-D3(BJ)": 4.31}, "band_edges_from_the_vacuum_eV": {"r²SCAN+rVV10": {"highest_filled": -4.42, "lowest_empty": -0.56}, "HSE06-D3(BJ)": {"highest_filled": -5.05, "lowest_empty": -0.73}}, "dipole_e_Å": 0.6, "angles_deg": {"Si85–N99–Si72": 126}}, {"state": "the arriving gas", "is": "a molecule of F₂", "lengths_Å": {"F158–F159": 1.4}, "bonded_neighbours_Å": {"F158": "F159 1.40", "F159": "F158 1.40"}, "bader_charges_e": {"F158": 0.0, "F159": 0.0}, "homo_lumo_gap_eV": {"r²SCAN+rVV10": 4.66, "HSE06-D3(BJ)": 7.13}}, {"state": "the surface after the step", "is": "a minimum", "energy_eV": -0.9, "lengths_Å": {"Si85–F158": 1.61, "N99–F159": 1.53, "F158–F159": 2.27, "Si85–N99": 3.31}, "stiff_vibrations_per_cm": [1421, 3512], "bonded_neighbours_Å": {"Si85": "F157 1.60, F158 1.61, N79 1.70, N94 1.71", "N99": "H132 1.01, F159 1.53, Si72 1.85", "F158": "Si85 1.61", "F159": "N99 1.53"}, "bader_charges_e": {"Si85": 3.17, "N99": -0.9, "F158": -0.86, "F159": -0.45, "sum over the atoms from the gas": -1.31}, "gap_eV": {"r²SCAN+rVV10": 3.87, "HSE06-D3(BJ)": 4.61}, "band_edges_from_the_vacuum_eV": {"r²SCAN+rVV10": {"highest_filled": -4.85, "lowest_empty": -0.97}, "HSE06-D3(BJ)": {"highest_filled": -5.46, "lowest_empty": -0.85}}, "dipole_e_Å": 0.25}]}, "structures": {"about": "Positions in Å of the reacting groups and the atoms that hold them, with the vacuum along +z. The minima and saddles are r²SCAN+rVV10's. The slab is periodic in its plane, so two bonded atoms may be printed a cell apart.", "the surface before the step": "Si72 -1.16 2.40 11.56; N79 1.97 1.39 11.54; Si85 1.54 2.23 12.97; N94 2.19 3.80 13.17; N99 -0.15 2.40 12.95; H132 -0.48 3.10 13.63; F157 2.03 1.41 14.26", "the surface after the step": "Si72 -1.28 2.45 11.63; N79 2.15 1.37 11.48; Si85 1.82 1.99 13.03; N94 2.08 3.67 13.15; N99 -1.29 3.06 13.38; H132 -1.18 4.06 13.48; F157 2.57 1.32 14.28; F158 0.39 1.26 13.20; F159 -0.52 2.74 14.66"}, "run_times": ["r²SCAN+rVV10 relaxation in VASP, with the learned potential PET-MAD choosing the steps (157 atoms): 914 s on 16 vCPUs (AMD EPYC).", "r²SCAN+rVV10 single point in VASP, after a rough start in RPBE, 10 runs (157 to 159 atoms): 270 to 22,820 s each on 32 vCPUs (AMD EPYC, Intel Xeon).", "search for the lowest product with the learned potential PET-MAD and D3(BJ), 2 runs (159 atoms): 640 to 737 s each on 16 vCPUs (AMD EPYC).", "search for the step's paths with the learned potential PET-MAD and D3(BJ), 2 runs (159 atoms): 3,069 to 13,193 s each on 16 vCPUs (AMD EPYC).", "starts for a second search with the learned potential PET-MAD and D3(BJ), 2 runs (159 atoms): 558 to 624 s each on 8 vCPUs (AMD EPYC, Intel Xeon).", "searches for saddles and their ends with a learned potential, and not DFT, 2 runs (159 atoms): 174 to 357 s each on one shared H100.", "r²SCAN+rVV10 relaxation in VASP, with the learned potential PET-MAD choosing the steps, 5 runs (157 to 159 atoms): 312 to 2,656 s each on 32 vCPUs (AMD EPYC, Intel Xeon).", "r²SCAN+rVV10 relaxation of a molecule in VASP, with the learned potential PET-MAD choosing the steps (2 atoms): 123 s on 8 vCPUs (AMD EPYC).", "r²SCAN+rVV10 single point of a molecule in VASP, after a rough start in RPBE (2 atoms): 95 s on 8 vCPUs (AMD EPYC).", "rev-vdW-DF2 single point of a molecule in VASP, after a rough start in RPBE (2 atoms): 82 s on 8 vCPUs (AMD EPYC).", "RPBE single point of a molecule in VASP, after a rough start in RPBE (2 atoms): 48 s on 8 vCPUs (AMD EPYC).", "HSE06-D3(BJ) single point of a molecule in VASP, after a rough start in RPBE (2 atoms): 30 s on 8 vCPUs (AMD EPYC).", "rev-vdW-DF2 single point in VASP, after a rough start in RPBE, 4 runs (157 to 159 atoms): 235 to 662 s each on 16 vCPUs (AMD EPYC, Intel Xeon).", "RPBE single point in VASP, after a rough start in RPBE, 4 runs (157 to 159 atoms): 201 to 576 s each on 16 vCPUs (AMD EPYC, Intel Xeon).", "HSE06-D3(BJ) single point in VASP, after a rough start in RPBE, 4 runs (157 to 159 atoms): 474 to 5,271 s each on 32 vCPUs (AMD EPYC, Intel Xeon).", "r²SCAN+rVV10 force constants by finite differences in VASP, 4 runs (157 to 159 atoms): 3,332 to 12,461 s each on 32 vCPUs (AMD EPYC).", "r²SCAN+rVV10 force constants by finite differences in VASP (2 atoms): 323 s on 8 vCPUs (AMD EPYC).", "r²SCAN+rVV10 search for saddles and their ends in VASP, with the learned potential PET-MAD choosing the steps, 2 runs (159 atoms): 20,958 to 47,294 s each on 32 vCPUs (AMD EPYC).", "search for open lines to the bond with the learned potential PET-MAD and D3(BJ) (159 atoms): 1,078 s on 16 vCPUs (AMD EPYC).", "search for an intact product with the learned potential PET-MAD and D3(BJ) (159 atoms): 1,037 s on 16 vCPUs (AMD EPYC)."]}